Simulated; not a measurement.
{"material": "amorphous Si₀.₉Be₀.₁O₁.₉ on Si", "family": "amorphous insulators on silicon, germanium and other cubic channels", "design": {"channel": "Si", "host": "Si", "guest": "Be", "share": 0.1, "nitrogen": 0}, "what": "one cell of amorphous Si₀.₉Be₀.₁O₁.₉", "formula": "Be4O76Si36", "method": "Quenched from the melt with the learned potential PET-MAD, which also gave the vibrations, and relaxed with its cell in r²SCAN (our DFT code). The gap with vibrations is from one snapshot, so its difference from the gap at rest is noisy. A gap is at Γ. It passes over one filled level for every 20 anions, and up to as many empty ones that are spread over fewer than ten atoms. The optical permittivity is from r²SCAN in VASP.", "check_against_measurements": {"summary": "This method failed its check, against internal photoemission from one group on 12 channels and photoemission from seven groups on silicon. Between channels, a change in the insulator's conduction edge over the channel's valence edge was 0.68 eV off (root mean square), where 0.5 was allowed and predicting no change gives 0.70. A change of insulator was 0.69 eV off for electrons, against 0.64, and 0.87 for holes, against 0.92. Without silica, both were about twice as far off as predicting no change. Against internal photoemission, the conduction edges of insulators other than silica lay 0.5 eV too low on silicon, on average, and 0.5 eV too high on germanium. Barriers for holes were 0.7 eV too high on average, and Al₂O₃'s and HfO₂'s on silicon 0.9 to 2.3 eV too high. Nine of the alloy channels weren't compared, SiGe among them. The channel's gap, which the barrier for electrons subtracts, is unchecked, as are the density, the permittivity and the bonds.", "properties": {}}, "caveats": ["By our own rule, a cell is partly crystallised if its cations' strongest Bragg peak is over half a perfect crystal's. Glassy ones have 0.15 to 0.4 of it, and some lie between.", "The hybrid's gaps of these glasses can miss those of real films by about 2 eV either way. Silica's is 9.9 eV against a measured 8.9 (Afanas'ev and Stesmans, 2000)."], "quench_ps": 14.1, "partly_crystallised": false, "density_g_cm3": 2.234, "optical_permittivity_zz": 2.167, "gap_ev": {"r2scan": 5.562, "hse06": 6.674, "dielectric_dependent_pbe0": 9.62, "dielectric_dependent_pbe0_with_vibrations": 9.372}, "cations": {"Be": {"anions_around": 2.75, "median_bond_angstrom": 1.504}, "Si": {"anions_around": 4.0, "median_bond_angstrom": 1.617}}, "largest_force_left_ev_angstrom": 0.027, "structure_from_learned_potential": {"lattice_angstrom": [[11.833, 0.0, 0.0], [0.0, 11.833, 0.0], [0.0, 0.0, 11.833]], "sites_fractional": [["Si", 0.5904, 0.0867, 0.7465], ["O", 0.3034, 0.4788, 0.3771], ["O", 0.2277, 0.2739, 0.4353], ["O", 0.6016, 0.1992, 0.8257], ["O", 0.3457, 0.5954, 0.654], ["O", 0.2514, 0.013, 0.9702], ["Si", 0.8341, 0.7672, 0.9693], ["Be", 0.5228, 0.3188, 0.245], ["O", 0.1782, 0.4801, 0.5616], ["Si", 0.6404, 0.2246, 0.427], ["O", 0.1528, 0.6468, 0.9592], ["O", 0.3715, 0.3745, 0.5661], ["Si", 0.233, 0.3359, 0.0829], ["Si", 0.3386, 0.981, 0.269], ["O", 0.2627, 0.2959, 0.2104], ["O", 0.8092, 0.2725, 0.8391], ["O", 0.5421, 0.4708, 0.0073], ["Si", 0.2056, 0.2142, 0.3036], ["O", 0.86, 0.0001, 0.5277], ["O", 0.5599, 0.7862, 0.4064], ["Si", 0.1686, 0.8056, 0.2132], ["Si", 0.897, 0.3328, 0.7559], ["O", 0.8016, 0.6956, 0.0825], ["O", 0.9917, 0.6733, 0.4419], ["Si", 0.7103, 0.2121, 0.9091], ["Si", 0.1923, 0.7113, 0.8456], ["O", 0.1662, 0.4575, 0.0844], ["O", 0.6522, 0.6568, 0.2476], ["O", 0.9183, 0.4629, 0.7958], ["O", 0.7433, 0.3146, 0.4321], ["O", 0.6824, 0.8861, 0.5525], ["O", 0.7442, 0.0838, 0.9465], ["O", 0.0385, 0.0467, 0.0401], ["O", 0.5562, 0.2733, 0.5249], ["Si", 0.3828, 0.0045, 0.6276], ["Si", 0.4, 0.6101, 0.7799], ["O", 0.2675, 0.8955, 0.1864], ["O", 0.0102, 0.2585, 0.7712], ["O", 0.1859, 0.2182, 0.6501], ["Si", 0.2653, 0.4045, 0.4859], ["Si", 0.2122, 0.5892, 0.0693], ["O", 0.8611, 0.5973, 0.275], ["Si", 0.4307, 0.5077, 0.3301], ["O", 0.308, 0.976, 0.743], ["O", 0.5338, 0.6346, 0.779], ["O", 0.8642, 0.4959, 0.4736], ["Si", 0.665, 0.9678, 0.9402], ["Be", 0.2454, 0.1781, 0.5458], ["O", 0.0447, 0.874, 0.5305], ["O", 0.6817, 0.2984, 0.0137], ["Be", 0.7952, 0.0343, 0.2357], ["Si", 0.821, 0.5543, 0.8269], ["Si", 0.0878, 0.1613, 0.7187], ["Si", 0.6161, 0.5855, 0.6809], ["O", 0.9415, 0.8502, 0.978], ["Si", 0.4097, 0.4717, 0.9828], ["O", 0.5809, 0.2332, 0.3059], ["O", 0.4375, 0.6396, 0.2941], ["Si", 0.2224, 0.9659, 0.8428], ["Si", 0.5412, 0.7278, 0.2783], ["Si", 0.9947, 0.0005, 0.5364], ["O", 0.1916, 0.675, 0.1727], ["Si", 0.2115, 0.602, 0.6216], ["O", 0.0394, 0.0815, 0.4365], ["O", 0.7374, 0.4947, 0.9153], ["O", 0.1581, 0.8456, 0.8447], ["O", 0.3478, 0.5733, 0.0522], ["O", 0.4787, 0.093, 0.6722], ["O", 0.7297, 0.8477, 0.9335], ["O", 0.1468, 0.8028, 0.3467], ["O", 0.6695, 0.0956, 0.4593], ["O", 0.5241, 0.8282, 0.192], ["O", 0.5791, 0.9739, 0.0427], ["O", 0.131, 0.0867, 0.8364], ["O", 0.3301, 0.7117, 0.8397], ["O", 0.7058, 0.0753, 0.672], ["Si", 0.9707, 0.1749, 0.3579], ["O", 0.4652, 0.4253, 0.2282], ["O", 0.7469, 0.5794, 0.715], ["Si", 0.7283, 0.0151, 0.5517], ["Si", 0.8724, 0.6169, 0.4102], ["O", 0.1668, 0.2312, 0.0194], ["O", 0.0735, 0.2125, 0.2729], ["O", 0.6054, 0.6738, 0.5799], ["O", 0.6703, 0.9982, 0.2472], ["O", 0.7761, 0.708, 0.4475], ["O", 0.0572, 0.8537, 0.1555], ["O", 0.7283, 0.4858, 0.1329], ["O", 0.8592, 0.1291, 0.3024], ["O", 0.3073, 0.0709, 0.538], ["O", 0.3752, 0.9068, 0.3729], ["O", 0.5694, 0.4611, 0.6469], ["O", 0.3507, 0.3522, 0.0154], ["O", 0.0263, 0.0571, 0.6569], ["Si", 0.091, 0.7645, 0.4624], ["Si", 0.7622, 0.6105, 0.1815], ["O", 0.2604, 0.0915, 0.3008], ["O", 0.516, 0.48, 0.4351], ["O", 0.4397, 0.8904, 0.5839], ["O", 0.867, 0.6729, 0.8744], ["Si", 0.9717, 0.9321, 0.0851], ["O", 0.589, 0.976, 0.8267], ["Si", 0.6639, 0.7638, 0.4991], ["Si", 0.5056, 0.3971, 0.545], ["Si", 0.8556, 0.3603, 0.4923], ["Be", 0.4493, 0.8643, 0.4614], ["O", 0.8537, 0.3338, 0.6269], ["O", 0.9577, 0.2888, 0.4368], ["O", 0.8626, 0.9644, 0.1516], ["O", 0.3823, 0.4937, 0.8502], ["Si", 0.6729, 0.4359, 0.0182], ["O", 0.1455, 0.6376, 0.7382], ["O", 0.1896, 0.7028, 0.5339], ["Si", 0.5626, 0.9624, 0.1772], ["Si", 0.1456, 0.1029, 0.9829], ["O", 0.4471, 0.0332, 0.204]]}, "structure_after_r2scan": {"lattice_angstrom": [[12.206, 0.018, -0.033], [0.018, 11.266, -0.071], [-0.033, -0.071, 12.232]], "sites_fractional": [["Si", 0.5889, 0.0823, 0.7501], ["O", 0.3066, 0.4875, 0.3799], ["O", 0.2224, 0.2754, 0.4306], ["O", 0.6023, 0.2001, 0.8275], ["O", 0.3389, 0.5901, 0.656], ["O", 0.254, 0.0068, 0.9558], ["Si", 0.8331, 0.7646, 0.9841], ["Be", 0.5295, 0.3126, 0.2513], ["O", 0.1792, 0.4766, 0.5568], ["Si", 0.644, 0.2179, 0.4291], ["O", 0.1557, 0.6514, 0.9536], ["O", 0.3687, 0.3667, 0.5567], ["Si", 0.2366, 0.337, 0.0825], ["Si", 0.3479, 0.9833, 0.2697], ["O", 0.251, 0.298, 0.2085], ["O", 0.8081, 0.2646, 0.8345], ["O", 0.538, 0.4766, 0.0188], ["Si", 0.2014, 0.215, 0.3028], ["O", 0.8568, 0.0061, 0.5425], ["O", 0.5721, 0.7918, 0.4055], ["Si", 0.1684, 0.8137, 0.2179], ["Si", 0.8949, 0.3297, 0.7579], ["O", 0.8098, 0.69, 0.0948], ["O", 0.9964, 0.6648, 0.4282], ["Si", 0.71, 0.2114, 0.9054], ["Si", 0.1909, 0.7085, 0.8393], ["O", 0.1691, 0.4614, 0.0783], ["O", 0.6586, 0.6573, 0.2522], ["O", 0.9036, 0.4659, 0.8006], ["O", 0.7423, 0.3095, 0.4543], ["O", 0.6861, 0.8775, 0.5654], ["O", 0.742, 0.0797, 0.9463], ["O", 0.0454, 0.0457, 0.0242], ["O", 0.5491, 0.2595, 0.5151], ["Si", 0.3859, 0.004, 0.6272], ["Si", 0.3977, 0.6107, 0.7752], ["O", 0.2731, 0.8958, 0.1924], ["O", 0.0103, 0.2614, 0.7749], ["O", 0.1762, 0.2213, 0.6419], ["Si", 0.2665, 0.4065, 0.4805], ["Si", 0.213, 0.5974, 0.0628], ["O", 0.8564, 0.5815, 0.281], ["Si", 0.4315, 0.5064, 0.3337], ["O", 0.3067, 0.9677, 0.7322], ["O", 0.5243, 0.6455, 0.7582], ["O", 0.8582, 0.5017, 0.4864], ["Si", 0.6594, 0.9652, 0.9446], ["Be", 0.2418, 0.1799, 0.5448], ["O", 0.0339, 0.8684, 0.525], ["O", 0.6801, 0.2966, 0.0089], ["Be", 0.7977, 0.0463, 0.2285], ["Si", 0.8048, 0.5559, 0.8317], ["Si", 0.0868, 0.1644, 0.7161], ["Si", 0.6092, 0.5815, 0.6745], ["O", 0.9429, 0.8424, 0.9933], ["Si", 0.4107, 0.4776, 0.9853], ["O", 0.6012, 0.234, 0.3068], ["O", 0.4478, 0.6423, 0.2957], ["Si", 0.2249, 0.9648, 0.8297], ["Si", 0.5501, 0.7316, 0.2804], ["Si", 0.9873, 0.0005, 0.5414], ["O", 0.1851, 0.6812, 0.1656], ["Si", 0.2095, 0.6004, 0.6218], ["O", 0.0311, 0.0822, 0.4443], ["O", 0.7231, 0.5004, 0.9195], ["O", 0.1517, 0.8464, 0.83], ["O", 0.3453, 0.5853, 0.0471], ["O", 0.476, 0.0907, 0.6853], ["O", 0.7263, 0.8433, 0.9574], ["O", 0.1501, 0.802, 0.3482], ["O", 0.6709, 0.0812, 0.4582], ["O", 0.533, 0.8317, 0.1926], ["O", 0.5689, 0.9816, 0.0379], ["O", 0.1392, 0.0914, 0.8281], ["O", 0.3247, 0.7141, 0.8335], ["O", 0.6956, 0.0797, 0.6709], ["Si", 0.9697, 0.1763, 0.3618], ["O", 0.4587, 0.4145, 0.2365], ["O", 0.7312, 0.5769, 0.7236], ["Si", 0.7274, 0.013, 0.5587], ["Si", 0.8742, 0.6153, 0.4094], ["O", 0.1747, 0.2312, 0.014], ["O", 0.0721, 0.2057, 0.2796], ["O", 0.6169, 0.6557, 0.5643], ["O", 0.6751, 0.0105, 0.2274], ["O", 0.7847, 0.7173, 0.4418], ["O", 0.0615, 0.8752, 0.1679], ["O", 0.7236, 0.48, 0.1337], ["O", 0.8592, 0.1313, 0.3095], ["O", 0.3155, 0.0772, 0.5413], ["O", 0.3908, 0.9076, 0.3683], ["O", 0.5601, 0.4511, 0.6441], ["O", 0.3531, 0.3545, 0.0219], ["O", 0.0265, 0.0528, 0.6593], ["Si", 0.0906, 0.7608, 0.4576], ["Si", 0.7637, 0.6045, 0.1884], ["O", 0.2663, 0.0928, 0.3049], ["O", 0.5123, 0.4764, 0.4364], ["O", 0.4447, 0.8887, 0.5775], ["O", 0.8551, 0.6758, 0.8812], ["Si", 0.9764, 0.9403, 0.0867], ["O", 0.5958, 0.966, 0.8274], ["Si", 0.6709, 0.7587, 0.4957], ["Si", 0.4997, 0.3884, 0.5406], ["Si", 0.8555, 0.3593, 0.5014], ["Be", 0.4605, 0.8684, 0.4583], ["O", 0.8634, 0.3268, 0.63], ["O", 0.9546, 0.298, 0.4351], ["O", 0.8712, 0.9869, 0.1444], ["O", 0.3945, 0.4951, 0.854], ["Si", 0.6655, 0.4387, 0.0207], ["O", 0.1459, 0.6281, 0.7366], ["O", 0.1835, 0.705, 0.5374], ["Si", 0.5644, 0.972, 0.1702], ["Si", 0.1511, 0.1003, 0.9715], ["O", 0.4507, 0.0418, 0.2048]]}, "run_times": ["r²SCAN and HSE06 on the channel's crystal in our DFT code (8 atoms): 26 s on 16 vCPUs (Intel Xeon).", "melt, quench and vibrations of the glass with PET-MAD, 6 runs (116 atoms): 2,391 to 2,605 s each on 4 vCPUs (AMD EPYC).", "r²SCAN relaxation of the glass in our DFT code, 6 runs (116 atoms): 122 to 390 s each on 16 vCPUs (AMD EPYC, Intel Xeon).", "levels of the glass in our DFT code, once with HSE06 and twice with dielectric-dependent PBE0, 6 runs (116 atoms): 245 to 318 s each on 16 vCPUs (AMD EPYC, Intel Xeon).", "melt and quench of the insulator on the channel with PET-MAD, 10 runs (232 atoms): 1,184 to 1,641 s each on 16 vCPUs (AMD EPYC).", "r²SCAN relaxation of the stack in our DFT code, 10 runs (232 atoms): 97 to 376 s each on 16 vCPUs (AMD EPYC, Intel Xeon)."]}